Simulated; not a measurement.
{"film": "amorphous In–Zn oxide (In:Zn = 5:1)", "defect": "one added F", "series": "Added F atoms in amorphous In–Zn oxide (In:Zn = 5:1), from site to site", "method": "Plane-wave PAW DFT in our DFT code, at the one k-point (¼, ¼, ¼) and at the film's own fixed lattice. r²SCAN found the structures, with the middle of a smooth cutoff at 330 eV in the searches and then at 540 eV. HSE06, DD-PBE0 and HISS are single points at those structures, at 510 eV. DD-PBE0 has 1/ε∞ = 0.244 of exact exchange, by the film's calculated ε∞, and HISS is a double range-separated hybrid. An even number of electrons was relaxed without spin, and then tested for a lower magnetic state in r²SCAN, but not in the hybrids. \"HSE06, relaxed\" is no single point, but has each structure converged again in HSE06. At each charge DFT relaxed starting structures about the site. Where a first round of those gave a form of the wanted sort, with an even number of electrons, a learned potential proposed more. The lowest form of that sort was taken, which needn't be the lowest in the cell. Where hops were searched, it then settled, step by step, into any lower minimum that it reaches with its charge kept, either over less than 0.2 eV or, if that minimum is no hop away, by a way no higher than its lowest hop. The film wasn't annealed about it. Only the ion F⁻ was searched, between the film's atoms or in the place of an O that it pushes out. The first starts lay within about 3.5 Å of the chosen O, and were followed wherever they relaxed to. A formation energy has the Fermi level at the same method's conduction edge, counts F from ½F₂ at rest, and has Kumagai and Oba's correction for a charge's images. The edges are from a 2×2×2 mesh through Γ. Electrons that spread over more than a quarter of the atoms are the band's, and give no value. Atoms' charges and spins, lengths and harmonic wavenumbers are r²SCAN's, the last with all but the defect's own atoms held. A free energy adds the ideal gases, those atoms' modes and an O₂'s spin states, less the chosen O's three modes for each O of the film that those atoms include or replace, and no other change in the film's vibrations or edges. To see whether the glass itself had relaxed, each of r²SCAN's forms was undone and relaxed, which can miss a gain. A form one hop away wasn't, and may include one. It's the end of a hop that was recorded, and others may end lower. In, Ga and Zn count as bonded to O, F or N within 2.65, 2.35 and 2.5 Å, and to Cl within 0.35 more. Two anions are bonded within 2.1 Å, or 2.3 with Cl. A metal's count of O leaves out an added O₂. Its bond to O is broken or made if it passes that length by 0.15 Å on both sides. Coordinates are in Å from the middle of the defect's anions, or from the O that has most of a lone hole, as are a form's distances to the chosen site and to other forms. The film's change leaves out any atom that is added or taken out, with its bonds.", "film's_making": "The film is modelled by 7 cubic, periodic and stoichiometric cells of 174 atoms, with no surface and no hydrogen of their own. A learned potential cooled each from a melt, at 30 K/ps from 1,900 to 700 K, at no pressure. Most compositions were cooled more slowly, but those like this one then tend to crystallise. 1 more of this film's cells was dropped for beginning to crystallise. r²SCAN relaxed the cells to zero pressure, though a cube keeps a shear stress of about 1 GPa, and aged them: it put a vacancy (neutral, and +2) or a proton at each O, or a hydride beside each metal atom, relaxed, undid that and relaxed again, and kept any form that was over 0.04 eV lower with no O–O or metal–metal bond. A wider search can still find lower ones. A sputtered or ALD film isn't made so, and its structure may differ.", "known_errors": "At 30 sites of ten such defects in three compositions, r²SCAN's search was repeated with up to twice the starts and other random shakes. Of their 55 forms, 51 kept their energy within 0.05 eV. The other four differed by 0.3 to 0.5 eV (20 to 35% of r²SCAN's mean gap), two each way, so a search can miss a lower form. In cells four times as large, relaxed again in r²SCAN at the lower cutoff and with no new search, 55 formation energies moved by 0.13 eV, and 39 levels by 0.12 (root mean squares; both about 9% of that gap). Those of charged added O, of two holes and of two trapped electrons moved by up to 0.5. At the same structures, 16 r²SCAN levels differed in VASP by 0.04 eV, and 47 formation energies by 0.08 (root mean squares; 3 and 6% of that gap).", "lab_check": "No energy or level of this defect in an amorphous film was compared with a measurement, so those and their trends with composition are unchecked. In crystals, the enthalpies of making ZnF₂ and GaF₃ from their metals' oxides and F₂, with O₂ given off, were compared with measured ones, at 298 K and with r²SCAN's harmonic modes. HSE06's were 2.5% off (0.05 eV for each F; a root mean square), within our bar of 0.2 eV, r²SCAN's and DD-PBE0's 3%, and HISS's 6%. HSE06's gap of amorphous InGaZnO₄ is 21% under measured ones, and DD-PBE0's and HISS's are 8 to 9% over.", "cell": {"atoms": "In60 Zn12 O102", "side_Å": 13.24, "film's_density_g/cm³": 6.63}, "site": "cell 6, site 100, an O that was chosen at random, apart from its cell's others", "cell's_gap_eV": {"r²SCAN": 1.03, "HSE06": 2.03, "DD-PBE0": 2.66, "HISS": 2.93, "HSE06, relaxed": 2.12}, "calculated_static_permittivity_in_the_correction": 15.4, "charges": [{"charge": "−1", "starting_structures": "54", "it_is": "a fluoride ion", "its_anions": [{"atom": "F", "its_metals_(and_how_many_O_each_has)": "In at 2.14 Å (4 O), In at 2.21 Å (5 O)", "Bader_charge_e": -0.79}], "from_the_chosen_site_Å": 5.64, "film's_change": {"furthest_move": "O by 2.08 Å", "move_over_0.5_Å": "5 O and 3 In", "bonds_broken": "6 In–O", "bonds_made": "7 In–O"}, "atoms_within_3.5_Å_xyz": "F 0.00 0.00 0.00; In 1.27 0.70 1.58; In -2.18 -0.21 0.26; O -0.33 -1.91 1.91; O -2.00 1.87 0.38; O -1.93 0.38 -1.99; O -1.86 -2.14 -0.57; O 2.39 1.74 0.13; In -0.02 -3.01 0.21; O 2.39 -1.01 1.71; O -0.24 0.97 3.01; In -1.24 2.27 -1.90; In -1.09 -1.76 -2.52", "its_own_atoms'_wavenumbers_cm⁻¹": [379, 251, 185], "formation_energy_eV": {"r²SCAN": -2.95, "HSE06": -2.83, "DD-PBE0": -3.12, "HISS": -3.58, "HSE06, relaxed": -2.87}, "of_which_the_images'_correction_in_r²SCAN_eV": 0.07, "to_add_for_a_free_energy_eV": {"against": "1 bar of F₂"}}], "notes": ["At charge −1, this is the form into which it settled while its hops were searched, 0.05 eV under the first search's lowest in r²SCAN.", "At charge −1, the film doesn't go back once the defect is undone, but in r²SCAN stays 0.20 eV over where it began."], "note_on_the_runs": "A run of rough relaxations has up to four, with the time of all and the steps of the longest.", "run_times": ["rough r²SCAN relaxations of a search, in our DFT code, 19 runs (174 to 175 atoms): 90 to 1,595 s each on 4 vCPUs (AMD EPYC, Intel Xeon).", "relaxations with a learned potential, and not DFT (175 atoms): 8 s on one shared H100.", "r²SCAN relaxation and single point, in our DFT code, 4 runs (174 to 175 atoms): 249 to 310 s each on 8 vCPUs (AMD EPYC, AMD EPYC 9755, Intel Xeon).", "single points in HSE06, DD-PBE0, HISS, with the search for lower states, in our DFT code, 3 runs (174 to 175 atoms): 47 to 60 s each on one H100.", "HSE06 relaxation and single point, in our DFT code, 3 runs (174 to 175 atoms): 23 to 34 s each on one H100.", "r²SCAN force constants by finite differences, in our DFT code, 3 runs (174 to 175 atoms): 215 to 462 s each on 8 vCPUs (AMD EPYC, AMD EPYC 9755, Intel Xeon).", "the molecule F₂ in each method, with its modes, in our DFT code (2 atoms): 262 s on 8 vCPUs (AMD EPYC 9755).", "rough r²SCAN relaxations of a search, in our DFT code (174 atoms): 41 s on 8 vCPUs (AMD EPYC).", "single points in r²SCAN, HSE06, DD-PBE0, HISS, with the search for lower states, in our DFT code (174 atoms): 137 s on one H100.", "single points in HSE06, with the search for lower states, in our DFT code (174 atoms): 40 s on one H100."]}